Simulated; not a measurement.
{"material": "V₃Ge on GaN(000-1)", "family": "contacts to nitride semiconductors", "design": {"semiconductor": "GaN", "face": "(000-1)", "contact": "V3Ge"}, "name": "V₃Ge on GaN(000-1)", "semiconductor": "GaN", "semiconductor_face": "(000-1)", "contact": "V3Ge", "contact_structure": "relaxed from COD 1538974", "contact_space_group": "Pm-3n", "spin": "none, so any magnetic order is left out", "terminating_element": null, "segregated_element": null, "method": "Periodic cells of alternating semiconductor and contact, each with two interfaces and its own orientation of the contact, which takes the strain. The learned potential PET-MAD chose each cell's endings and arrangement. Our DFT code then relaxed all but the semiconductor's middle in r²SCAN (PAW, 480 eV). A barrier joins r²SCAN's Fermi level to the bulk's HSE06 band edges through the electrostatic potential in that middle, with spin–orbit coupling in the valence edge. It is the named face's, and the interface energy is the mean of that face's and the opposite one's. The interface energy is against the bulk semiconductor and the strained contact, whose strain energy is the learned potential's, at the chemical potentials given, which are in the middle of any range that is left free, and against the pure element for any added atoms. That with no reservoir has each cell at the potentials that favour it least, of those that the two crystals allow. A relaxation has settled once its forces are under 0.12 eV/Å and the next step promises under 0.03 eV, or once they are under 0.35 eV/Å and two steps have gained under 0.03 eV.", "check_against_measurements": {"summary": "This method failed its comparison with measurements on such contacts. Against published electron barriers of 13 contacts on GaN and AlN, it was 1.16 eV off (root mean square), though studies of n-type and p-type layers differ by more than that among themselves. Within one study, the difference between two contacts was 1.00 eV off, which is worse than the 0.42 eV of predicting none. AlGaN₂, BN, most compounds and interface energies are unchecked. That comparison came before the search was made to favour stoichiometric faces, and a rerun of most of its cases was still worse than predicting none. The calculated gaps of GaN and AlN are 3.15 and 5.61 eV, against a measured 3.43 (Liu et al., MRS Proceedings) and 6.02 (Physical Review B 82, 075208, 2010). So these values are this method's, and aren't known to be a real contact's.", "properties": {}}, "notes": ["with one cell, the barrier is that of the arrangement found, and another search could give a different one", "on this polar face the barrier is rough, as the potential's slope in the semiconductor's middle is followed in a straight line to the face", "every interface is clean and at 0 K; the search lets the outer 3 to 4 Å of each crystal mix, which for a reactive metal can take up most or all of the contact, as that may be only 11 Å thick", "the search is short and can miss the lowest arrangement, and the barriers have no image lowering or band bending", "the k-mesh is shifted to leave out the zone's centre, so states at a band's very edge aren't sampled; a negative barrier means that the Fermi level lies in the band, and its size is rough", "VASP supplied the band edges' small steps from the k-mesh to the true extrema, and the spin–orbit shift", "in choosing the cells, any more or less N than a stoichiometric face has was priced at whichever end of the semiconductor's range of chemical potentials favours it least", "the search could add or remove outer atoms, so the element that meets the contact needn't be the one that usually ends this face"], "caution": "Some of these results are doubtful; see the notes after them.", "electron_barrier_eV": 0.89, "hole_barrier_eV": 2.27, "hse06_band_gap_eV": 3.15, "interface_energy_J_per_m2": 0.95, "interface_energy_with_no_reservoir_J_per_m2": 1.4, "values_are": "means over the cells", "cells_without_a_result": 0, "barrier_standard_error_eV": 0.27, "barrier_standard_error_is": "from the 0.27 eV by which such a contact's cells usually scatter", "chemical_potentials_against_the_elements_eV": {"Ga": -0.65, "N": -0.65, "V": -0.26, "Ge": -0.77}, "cells": [{"contact_face": "(111)", "contact_strains_percent": [-4.8, -4.8], "area_angstrom2": 35.2, "formula": "Ga32Ge9N35V27", "electron_barrier_eV": 0.89, "hole_barrier_eV": 2.27, "interface_energy_J_per_m2": 0.95, "rough_electron_barrier_at_the_opposite_face_eV": 0.22, "k_mesh": [6, 6, 1], "largest_force_eV_per_angstrom": 0.031, "relaxation_settled": true, "thickest_mixed_layer_angstrom": 0.0, "contact_atoms": 36, "contact_atoms_over_3.6_angstrom_from_the_semiconductors": 23, "structure_from_the_learned_potential": {"lattice_angstrom": [[6.377, 0.0, 0.0], [3.188, 5.523, 0.0], [1.807, -1.029, 34.978]], "species": ["V", "V", "V", "Ge", "V", "V", "V", "Ge", "V", "V", "V", "N", "N", "N", "Ga", "N", "N", "Ga", "Ga", "Ga", "N", "N", "Ga", "Ga", "Ga", "Ga", "N", "N", "N", "N", "Ga", "Ga", "Ga", "Ga", "N", "N", "N", "N", "Ga", "Ga", "Ga", "Ga", "N", "N", "N", "N", "Ga", "Ga", "Ga", "Ga", "N", "N", "N", "N", "Ga", "Ga", "Ga", "Ga", "N", "N", "N", "N", "Ga", "Ga", "Ga", "Ga", "N", "N", "N", "N", "Ga", "Ga", "Ga", "Ga", "N", "N", "N", "N", "Ge", "V", "V", "V", "Ge", "V", "V", "V", "Ge", "V", "V", "V", "Ge", "V", "V", "V", "Ge", "V", "V", "V", "Ge", "V", "V", "V", "Ge"], "cartesian_positions_angstrom": [[3.829, 2.466, -13.714], [6.963, 5.221, -13.544], [6.096, 0.987, -13.535], [7.799, 2.809, -13.023], [2.932, 4.559, -12.028], [1.952, 0.495, -11.946], [5.644, 3.478, -11.947], [4.375, 1.338, -11.697], [6.292, 0.856, -10.309], [8.217, 2.78, -10.54], [6.803, 5.18, -10.18], [8.986, 4.448, -10.024], [6.407, 3.15, -10.091], [1.882, 0.834, -9.974], [1.654, 0.886, -8.011], [6.421, 5.428, -7.524], [7.988, 2.742, -7.472], [6.335, 3.537, -8.081], [4.766, 0.962, -8.166], [3.129, 3.794, -8.124], [4.682, 2.79, -7.492], [0.005, 0.065, -7.427], [0.003, 0.022, -5.475], [1.604, 2.761, -5.49], [3.212, -0.028, -5.502], [4.75, 2.771, -5.508], [4.776, 0.929, -4.891], [6.368, 3.66, -4.897], [1.62, 0.915, -4.895], [3.177, 3.699, -4.88], [4.783, 0.92, -2.917], [6.377, 3.682, -2.917], [1.594, 0.92, -2.917], [3.188, 3.682, -2.917], [0.0, 0.0, -2.277], [1.594, 2.761, -2.277], [3.188, 0.0, -2.277], [4.783, 2.761, -2.277], [0.0, 0.0, -0.32], [1.594, 2.761, -0.32], [3.188, 0.0, -0.32], [4.783, 2.761, -0.32], [4.783, 0.92, 0.32], [6.377, 3.682, 0.32], [1.594, 0.92, 0.32], [3.188, 3.682, 0.32], [4.783, 0.92, 2.277], [6.377, 3.682, 2.277], [1.594, 0.92, 2.277], [3.188, 3.682, 2.277], [0.0, 0.0, 2.917], [1.594, 2.761, 2.917], [3.188, 0.0, 2.917], [4.783, 2.761, 2.917], [0.001, 0.003, 4.858], [1.592, 2.764, 4.862], [3.191, 0.001, 4.862], [4.785, 2.768, 4.862], [4.785, 0.925, 5.508], [6.378, 3.684, 5.523], [1.595, 0.92, 5.509], [3.186, 3.685, 5.509], [4.785, 0.934, 7.444], [3.18, 3.684, 7.445], [1.601, 0.918, 7.446], [6.378, 3.686, 7.469], [-0.001, 0.004, 8.106], [4.767, 2.77, 8.107], [3.201, 0.014, 8.108], [1.598, 2.749, 8.108], [0.001, 0.004, 10.031], [4.729, 2.783, 10.044], [3.232, 0.044, 10.045], [1.61, 2.71, 10.046], [6.378, 3.686, 10.544], [4.814, 0.965, 10.733], [1.614, 0.878, 10.733], [3.142, 3.693, 10.734], [6.376, 3.686, 12.42], [5.305, 1.03, 12.639], [1.427, 0.417, 12.639], [2.837, 4.091, 12.641], [3.188, 1.844, 13.722], [7.207, 5.025, 14.283], [4.802, 3.729, 14.284], [7.122, 2.298, 14.283], [0.002, 0.003, 14.916], [4.766, 1.828, 15.71], [2.415, 3.216, 15.709], [2.388, 0.486, 15.711], [6.377, 3.683, 16.394], [0.774, 1.35, 17.111], [4.828, -0.005, 17.11], [3.969, 4.188, 17.112], [3.192, 1.847, 17.852], [7.918, 3.689, 18.557], [5.617, 2.349, 18.569], [5.601, 5.018, 18.56], [0.011, -0.004, 19.261], [3.983, 3.218, 19.985], [1.614, 1.85, 20.0], [3.98, 0.447, 19.956], [6.387, 3.712, 20.776]]}, "structure_relaxed_in_r2scan": {"lattice_angstrom": [[6.377, 0.0, 0.0], [3.188, 5.523, 0.0], [1.716, -1.072, 34.974]], "species": ["V", "V", "V", "Ge", "V", "V", "V", "Ge", "V", "V", "V", "N", "N", "N", "Ga", "N", "N", "Ga", "Ga", "Ga", "N", "N", "Ga", "Ga", "Ga", "Ga", "N", "N", "N", "N", "Ga", "Ga", "Ga", "Ga", "N", "N", "N", "N", "Ga", "Ga", "Ga", "Ga", "N", "N", "N", "N", "Ga", "Ga", "Ga", "Ga", "N", "N", "N", "N", "Ga", "Ga", "Ga", "Ga", "N", "N", "N", "N", "Ga", "Ga", "Ga", "Ga", "N", "N", "N", "N", "Ga", "Ga", "Ga", "Ga", "N", "N", "N", "N", "Ge", "V", "V", "V", "Ge", "V", "V", "V", "Ge", "V", "V", "V", "Ge", "V", "V", "V", "Ge", "V", "V", "V", "Ge", "V", "V", "V", "Ge"], "cartesian_positions_angstrom": [[3.922, 2.496, -13.782], [7.077, 5.272, -13.538], [6.169, 1.039, -13.532], [7.9, 2.848, -13.048], [3.061, 4.542, -12.036], [2.026, 0.531, -11.953], [5.765, 3.53, -11.97], [4.376, 1.495, -11.693], [6.245, 0.791, -10.362], [8.197, 2.781, -10.562], [6.839, 5.265, -10.225], [9.028, 4.416, -10.057], [6.407, 3.285, -10.077], [1.851, 0.844, -9.983], [1.653, 0.888, -8.039], [6.414, 5.434, -7.491], [7.986, 2.752, -7.48], [6.325, 3.553, -8.1], [4.765, 0.975, -8.183], [3.136, 3.796, -8.148], [4.684, 2.796, -7.471], [0.008, 0.064, -7.425], [0.004, 0.022, -5.491], [1.606, 2.762, -5.511], [3.212, -0.028, -5.516], [4.754, 2.772, -5.513], [4.777, 0.931, -4.874], [6.374, 3.662, -4.879], [1.621, 0.919, -4.88], [3.178, 3.7, -4.865], [4.783, 0.92, -2.917], [6.377, 3.682, -2.917], [1.594, 0.92, -2.917], [3.188, 3.682, -2.917], [0.0, 0.0, -2.277], [1.594, 2.761, -2.277], [3.188, 0.0, -2.277], [4.783, 2.761, -2.277], [0.0, 0.0, -0.32], [1.594, 2.761, -0.32], [3.188, 0.0, -0.32], [4.783, 2.761, -0.32], [4.783, 0.92, 0.32], [6.377, 3.682, 0.32], [1.594, 0.92, 0.32], [3.188, 3.682, 0.32], [4.783, 0.92, 2.277], [6.377, 3.682, 2.277], [1.594, 0.92, 2.277], [3.188, 3.682, 2.277], [0.0, 0.0, 2.917], [1.594, 2.761, 2.917], [3.188, 0.0, 2.917], [4.783, 2.761, 2.917], [0.002, 0.002, 4.87], [1.593, 2.762, 4.874], [3.193, -0.001, 4.874], [4.786, 2.766, 4.874], [4.788, 0.924, 5.502], [6.379, 3.683, 5.518], [1.598, 0.919, 5.502], [3.187, 3.685, 5.501], [4.788, 0.928, 7.455], [3.177, 3.683, 7.456], [1.598, 0.912, 7.456], [6.376, 3.681, 7.484], [0.0, 0.001, 8.098], [4.764, 2.766, 8.093], [3.201, 0.012, 8.092], [1.598, 2.745, 8.096], [0.004, 0.005, 10.064], [4.721, 2.784, 10.052], [3.238, 0.04, 10.051], [1.606, 2.701, 10.057], [6.374, 3.681, 10.523], [4.816, 0.968, 10.727], [1.625, 0.87, 10.727], [3.132, 3.692, 10.728], [6.364, 3.682, 12.409], [5.27, 1.015, 12.668], [1.463, 0.431, 12.673], [2.851, 4.073, 12.67], [3.188, 1.855, 13.745], [7.193, 5.052, 14.256], [4.786, 3.717, 14.274], [7.142, 2.284, 14.253], [-0.006, -0.005, 14.934], [4.785, 1.826, 15.696], [2.419, 3.209, 15.728], [2.392, 0.482, 15.724], [6.376, 3.68, 16.366], [0.784, 1.362, 17.076], [4.808, -0.022, 17.111], [3.967, 4.201, 17.095], [3.194, 1.851, 17.835], [7.929, 3.692, 18.517], [5.617, 2.332, 18.583], [5.616, 5.008, 18.537], [0.031, -0.014, 19.231], [3.994, 3.211, 19.958], [1.609, 1.854, 20.002], [3.98, 0.456, 19.917], [6.396, 3.726, 20.734]]}}], "notes_on_the_results": {"notes": ["in cell 1 the two interfaces together hold much more N than the semiconductor's formula gives, as the search could add and remove atoms; a real contact with less N to draw on could have another barrier", "the search could add or remove atoms at the chemical potentials given, as if from a reservoir, and the interface energy includes what that gained; had the two crystals been their only source, with pure elements left over, the same cells would give 1.40 J/m², or less if those elements reacted in turn"]}, "run_times": ["structure search with the learned potential PET-MAD (103 atoms): 498 s on 16 vCPUs (AMD EPYC).", "r²SCAN relaxation in our DFT code (103 atoms): 128 s on 16 vCPUs (AMD EPYC).", "r²SCAN single point in our DFT code (103 atoms): 679 s on 16 vCPUs (Intel Xeon)."]}